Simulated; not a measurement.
{"formula": "Cs3SbO3", "space_group": "P2_13", "property": "Bader charges", "method": {"name": "r²SCAN+rVV10, with Bader's analysis of the density", "program": "our DFT code", "known_error": "In our tests on over 100 crystals, our DFT code's and VASP's mean charges of an element differed by 0.01 e in the median, and by about 0.3 e at most, in perchlorates, where our DFT code's match a calculation with all the electrons."}, "notes": ["A Bader charge is not an oxidation state: in a salt it's usually smaller, and in an alloy it also counts how the atoms share the space.", "Our own script averages the atoms' charges, and gives any maximum of the density on a bond between two like atoms of a non-metal or metalloid to those atoms.", "The values leave out spin–orbit coupling.", "The remaining notes are on the crystal's structure and ground state.", "The gap in r²SCAN+rVV10 is typically 20 to 30% too narrow, by our tests."], "caution": "The crystal's structure or ground state is in some doubt; see the notes after the results.", "values": {"mean_charges_e": {"Cs": 0.81, "Sb": 1.61, "O": -1.35}, "mean_basin_volumes_Å3": {"Cs": 35.1, "Sb": 28.5, "O": 17.7}}, "structure": {"cell": {"a": 9.078}, "sites": [["Cs", "4a", 0.02, 0.02, 0.02], ["Cs", "4a", 0.2736, 0.2736, 0.2736], ["Cs", "4a", 0.7779, 0.7779, 0.7779], ["Sb", "4a", 0.5046, 0.5046, 0.5046], ["O", "12b", 0.0057, 0.2062, 0.4595]], "relaxed_in": "r²SCAN+rVV10", "starting_structure": "a measured one from the Crystallography Open Database"}, "ground_state": {"method": "r²SCAN+rVV10", "program": "our DFT code", "energy_above_hull_meV_per_atom": 0, "magnetic_order": "none"}, "notes_on_the_results": {"notes": ["The remaining notes are on the crystal's structure and ground state.", "Learned potentials relaxed some other structures of this formula and put them higher, and DFT didn't calculate them, so one may still be lower."]}, "run_times": {"this_property": ["Our DFT code, r²SCAN+rVV10 single point with Bader charges (28 atoms, 54 k-points): 22 s on 16 vCPUs (AMD EPYC)."]}}